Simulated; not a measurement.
{"formula": "La2ScPt4Sn3", "space_group": "P-4m2", "property": "orbital make-up of the electronic states", "method": {"name": "r²SCAN, with Löwdin's projections of the states", "program": "our DFT code", "known_error": "In our tests on 61 crystals, our DFT code and VASP agreed within 0.05 eV on a centre and 1 point on a share nine times in ten, but another choice of orbitals often changes a share by 10 to 60% of itself, and typically moves a centre by 0.1 eV, or by 0.3 for an early metal's d and 0.7 for a metal's p."}, "notes": ["Our DFT code projects the states on free atoms' orbitals, made orthogonal by Löwdin's method, and our own script averages over energy, so counts and shares are approximate.", "A shell's centre is the mean energy of the middle 80% of its filled states, over all its element's atoms, and its marks are the means around their 10% and 90% points. Its count includes its share of the bonds, so a formally empty shell has one too.", "Energies are from the Fermi level, and states are counted down to −12 eV, or −17 for La 5d, Sc 3d, Sn 5s and Sn 5p. A shell may have gaps between its marks, so its centre is a mean and needn't be a level. Weight in a distant band can pull a mark far out, and the centre too.", "Densities of states are of both spins, and are converged to about 5%, except beside narrow peaks and in dips. Those at the Fermi level are averaged over about 0.1 eV, so beside a steep edge they take in its tail.", "The rest of the states lies in shells that aren't named, such as most elements' outer s, or in no orbital, as between the atoms. Most metals' empty p shells aren't projected on, so their neighbours' counts and shares take in part of that weight.", "The d shells of La and Sc are wide enough to take in part of the neighbours' states, so their weight in the filled states and at the Fermi level can be too high.", "The f shell of La is empty in the free atom, so its count is mixed in from other states, and its weight in the filled states and at the Fermi level depends much on the projection.", "These states are calculated without spin–orbit coupling, which would split Pt 5d and Sn 5p."], "structure": {"cell": {"a": 4.587, "c": 10.828}, "sites": [["La", "2g", 0, 0.5, 0.2661], ["Sc", "1a", 0, 0, 0], ["Pt", "1c", 0.5, 0.5, 0.5], ["Pt", "1d", 0, 0, 0.5], ["Pt", "2g", 0, 0.5, 0.867], ["Sn", "1b", 0.5, 0.5, 0], ["Sn", "2g", 0, 0.5, 0.6269]], "relaxed_in": "r²SCAN", "starting_structure": "a calculated one from the Alexandria database"}, "values": {"filled_shells": {"La 5d": {"electrons_per_atom": 2.1, "centre_eV": -2.33, "lower_mark_eV": -6.6, "upper_mark_eV": -0.2}, "La 4f": {"electrons_per_atom": 0.2, "centre_eV": -1.93, "lower_mark_eV": -4.6, "upper_mark_eV": -0.2}, "Sc 3d": {"electrons_per_atom": 1.7, "centre_eV": -2.42, "lower_mark_eV": -5.0, "upper_mark_eV": -0.2}, "Pt 5d": {"electrons_per_atom": 9.0, "centre_eV": -3.53, "lower_mark_eV": -4.8, "upper_mark_eV": -2.0}, "Sn 5s": {"electrons_per_atom": 1.4, "centre_eV": -8.05, "lower_mark_eV": -9.3, "upper_mark_eV": -2.6}, "Sn 5p": {"electrons_per_atom": 2.9, "centre_eV": -3.27, "lower_mark_eV": -5.5, "upper_mark_eV": -0.5}}, "states_at_the_fermi_level_per_eV_per_atom": 0.76, "mean_states_per_eV_per_atom_in_ranges_from_the_fermi_level": {"−1.5 to 0 eV": 0.59, "−0.3 to 0 eV": 0.6, "0 to 0.3 eV": 0.7, "0 to 1.5 eV": 0.47}, "shares_at_the_fermi_level_percent": {"La 5d": 30, "Sn 5p": 21, "Pt 5d": 18, "Sc 3d": 16, "La 4f": 3, "Sn 5s": 1, "the rest": 11}, "states_at_the_fermi_level_per_eV_per_atom_of_its_element": {"La 5d": 1.16, "La 4f": 0.11, "Sc 3d": 1.23, "Pt 5d": 0.34, "Sn 5s": 0.033, "Sn 5p": 0.53}}, "ground_state": {"method": "r²SCAN", "program": "our DFT code", "energy_above_hull_meV_per_atom": 73, "magnetic_order": "none"}, "notes_on_the_results": {"notes": ["Within 1.5 eV of the Fermi level the density of states, per eV and atom and averaged over about 0.1 eV, is highest (0.81) at −0.75 eV. It stays above half of that from −1.28 to +0.83 eV. Within 1.5 eV of the Fermi level it is lowest (0.20) at +1.00 eV."]}, "run_times": {"this_property": ["Our DFT code, r²SCAN single point with density of states (10 atoms, 256 k-points, 1,176-point k-mesh for the density of states): 49 s on 16 vCPUs (Intel Xeon)."]}}